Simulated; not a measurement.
{"formula": "La3Zn2Al9", "space_group": "Immm", "property": "orbital make-up of the electronic states", "method": {"name": "r²SCAN, with Löwdin's projections of the states", "program": "our DFT code", "known_error": "In our tests on 61 crystals, our DFT code and VASP agreed within 0.05 eV on a centre and 1 point on a share nine times in ten, but another choice of orbitals often changes a share by 10 to 60% of itself, and typically moves a centre by 0.1 eV, or by 0.3 for an early metal's d and 0.7 for a metal's p."}, "notes": ["Our DFT code projects the states on free atoms' orbitals, made orthogonal by Löwdin's method, and our own script averages over energy, so counts and shares are approximate.", "A shell's centre is the mean energy of the middle 80% of its filled states, over all its element's atoms, and its marks are the means around their 10% and 90% points. Its count includes its share of the bonds, so a formally empty shell has one too.", "In our tests against measurement (in arXiv:1505.05245 and arXiv:2007.11150), r²SCAN put the d states of Zn and Cd 1.6 to 3.2 eV too high.", "Energies are from the Fermi level, and states are counted down to −12 eV, or −17 for La 5d, Zn 3d and Al 3p. A shell may have gaps between its marks, so its centre is a mean and needn't be a level. Weight in a distant band can pull a mark far out, and the centre too.", "Densities of states are of both spins, and are converged to about 5%, except beside narrow peaks and in dips. Those at the Fermi level are averaged over about 0.1 eV, so beside a steep edge they take in its tail.", "The rest of the states lies in shells that aren't named, such as most elements' outer s, or in no orbital, as between the atoms. Most metals' empty p shells aren't projected on, so their neighbours' counts and shares take in part of that weight.", "The d shell of La is wide enough to take in part of the neighbours' states, so its weight in the filled states and at the Fermi level can be too high.", "The f shell of La is empty in the free atom, so its count is mixed in from other states, and its weight in the filled states and at the Fermi level depends much on the projection."], "structure": {"cell": {"a": 4.415, "b": 10.195, "c": 12.873}, "sites": [["La", "2a", 0, 0, 0], ["La", "4i", 0, 0, 0.3167], ["Zn", "4h", 0, 0.2206, 0.5], ["Al", "2d", 0.5, 0, 0.5], ["Al", "8l", 0, 0.2756, 0.1328], ["Al", "8l", 0, 0.3675, 0.3364]], "relaxed_in": "r²SCAN", "starting_structure": "a calculated one from the Alexandria database"}, "values": {"filled_shells": {"La 5d": {"electrons_per_atom": 2.6, "centre_eV": -2.16, "lower_mark_eV": -6.1, "upper_mark_eV": -0.4}, "La 4f": {"electrons_per_atom": 0.1, "centre_eV": -1.62, "lower_mark_eV": -4.4, "upper_mark_eV": -0.2}, "Zn 3d": {"electrons_per_atom": 9.9, "centre_eV": -7.68, "lower_mark_eV": -7.8, "upper_mark_eV": -7.4}, "Al 3p": {"electrons_per_atom": 2.2, "centre_eV": -3.09, "lower_mark_eV": -7.5, "upper_mark_eV": -0.9}}, "states_at_the_fermi_level_per_eV_per_atom": 0.28, "mean_states_per_eV_per_atom_in_ranges_from_the_fermi_level": {"−1.5 to 0 eV": 0.46, "−0.3 to 0 eV": 0.36, "0 to 0.3 eV": 0.25, "0 to 1.5 eV": 0.46}, "shares_at_the_fermi_level_percent": {"Al 3p": 39, "La 5d": 36, "La 4f": 6, "Zn 3d": 1, "the rest": 19}, "states_at_the_fermi_level_per_eV_per_atom_of_its_element": {"La 5d": 0.47, "La 4f": 0.073, "Zn 3d": 0.012, "Al 3p": 0.17}}, "ground_state": {"method": "r²SCAN", "program": "our DFT code", "energy_above_hull_meV_per_atom": 58, "magnetic_order": "none"}, "notes_on_the_results": {"notes": ["Within 1.5 eV of the Fermi level the density of states, per eV and atom and averaged over about 0.1 eV, is highest (0.75) at the upper end of that range. Within 1.5 eV of the Fermi level it is lowest (0.25) at +0.10 eV."]}, "run_times": {"this_property": ["Our DFT code, r²SCAN single point with density of states (14 atoms, 9×9×9 k-mesh, 16×16×16 k-mesh for the density of states): 72 s on 16 vCPUs (AMD EPYC)."]}}